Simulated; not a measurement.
{"formula": "Hf3PdSb7", "space_group": "Pnma", "property": "relaxed structure and formation energy", "method": {"name": "r²SCAN", "program": "dft", "known_error": "On compounds other than oxides and halides in our tests, it missed measured formation enthalpies by 0.06 eV per atom and volumes by 1.6% on average. Its competing phases and elements may have used any of our builds. Put on one zero, their energies agreed within 0.13 meV per atom in nine of ten, but about one magnetic run in fifty ended in another state."}, "notes": ["A learned potential took the relaxation's first steps, and DFT finished it. No distortion of lower symmetry was looked for, except any that an order of spins or orbitals brings, so the crystal may be unstable against one.", "The values with spin–orbit coupling rest on a further run, with no atom moved. All the others leave it out.", "The hull is built from a list of measured and predicted phases of these elements, in the same method. Most of those were relaxed by a learned potential and then loosely by DFT, which in a few left the potential's cell as it was.", "In our tests the cohesive energies of 22 transition metals missed by 0.4 eV per atom on average, and a compound carries its elements' errors in proportion.", "The states at the Fermi level are averaged over about 0.1 eV.", "A label such as Hf1 counts that element's sites, in the structure's order.", "The formation energy is relative to hcp Hf, fcc Pd (ferromagnetic in r²SCAN, unlike the real metal; the moments lower that metal by about 10 meV per Pd atom) and rhombohedral Sb.", "Our list of phases has no other structure of this formula, so none was compared."], "structure": {"cell": {"a": 17.554, "b": 3.966, "c": 14.652}, "sites": [["Hf", "4c", 0.1073, 0.25, 0.0868], ["Hf", "4c", 0.1303, 0.25, 0.5324], ["Hf", "4c", 0.1516, 0.25, 0.8113], ["Pd", "4c", 0.0645, 0.25, 0.3101], ["Sb", "4c", 0.2172, 0.25, 0.3202], ["Sb", "4c", 0.252, 0.25, 0.9801], ["Sb", "4c", 0.2725, 0.25, 0.6479], ["Sb", "4c", 0.4059, 0.25, 0.1765], ["Sb", "4c", 0.4283, 0.25, 0.4401], ["Sb", "4c", 0.4634, 0.25, 0.929], ["Sb", "4c", 0.4795, 0.25, 0.6951]], "relaxed_in": "r²SCAN", "before_relaxation": {"source": "a calculated one from the Materials Project", "space_group": "Pnma", "cell": {"a": 17.546, "b": 3.966, "c": 14.634}, "sites": [["Hf", "4c", 0.107, 0.25, 0.087], ["Hf", "4c", 0.1303, 0.25, 0.5319], ["Hf", "4c", 0.1518, 0.25, 0.8114], ["Pd", "4c", 0.0644, 0.25, 0.3101], ["Sb", "4c", 0.2169, 0.25, 0.3208], ["Sb", "4c", 0.2518, 0.25, 0.9808], ["Sb", "4c", 0.273, 0.25, 0.6477], ["Sb", "4c", 0.4056, 0.25, 0.1767], ["Sb", "4c", 0.4282, 0.25, 0.44], ["Sb", "4c", 0.4634, 0.25, 0.9291], ["Sb", "4c", 0.4797, 0.25, 0.6951]]}}, "values": {"formation_energy_eV_per_atom": -0.472, "energy_above_hull_meV_per_atom": 5, "cohesive_energy_eV_per_atom": 4.2, "band_gap_eV": 0.0, "states_at_fermi_level_per_eV_per_atom": 0.29, "unenhanced_sommerfeld_coefficient_mJ_per_K2_per_mol_of_atoms": 0.68, "density_g_per_cm3": 9.73, "volume_Å3_per_atom": 23.18, "magnetic_order": "none", "formation_energy_with_spin_orbit_eV_per_atom": -0.471, "band_gap_with_spin_orbit_eV": 0.0, "states_at_fermi_level_with_spin_orbit_per_eV_per_atom": 0.28, "dimensions_of_bonding": 3, "is_polar": false, "nearest_neighbours_Å": {"Pd–Sb": 2.68, "Hf–Sb": 2.96}, "neighbours": {"Hf1": "8 Sb at 2.96 to 3.17 Å and 1 Pd at 3.36 Å", "Hf2": "9 Sb (8 at 2.97 to 3.02 and 1 at 3.46 Å) and 1 Pd at 3.46 Å", "Hf3": "9 Sb at 2.97 to 3.20 Å", "Pd": "6 Sb at 2.68 to 2.79 Å and 2 Hf at 3.36 and 3.46 Å", "Sb1": "1 Pd at 2.69 Å, 3 Hf (2 at 3.04 and 1 at 3.46 Å) and 4 Sb (2 at 3.12 and 2 at 3.22 Å)", "Sb2": "4 Hf (2 at 2.97, 1 at 2.98 and 1 at 3.04 Å) and 4 Sb (2 at 3.12 and 2 at 3.19 Å)", "Sb3": "4 Hf (1 at 3.02, 2 at 3.03 and 1 at 3.20 Å) and 4 Sb (2 at 3.19 and 2 at 3.22 Å)", "Sb4": "1 Pd at 2.79 Å and 4 Hf at 2.97 Å", "Sb5": "5 Hf (2 at 2.99, 2 at 3.08 and 1 at 3.17 Å) and 2 Sb at 3.24 Å", "Sb6 and Sb7": "2 Pd at 2.68 to 2.71 Å, 3 Hf at 2.96 to 3.02 Å and 2 Sb at 3.15 to 3.24 Å"}, "shortest_distances_of_other_pairs_Å": {"Hf–Hf": 3.97, "Pd–Pd": 3.97}, "lowest_mixture_of_other_formulas": [{"formula": "HfSb2", "space_group": "Pnnm", "share_of_atoms": 0.736, "formation_energy_eV_per_atom": -0.47, "structure_is_from": "the Materials Project"}, {"formula": "PdSb2", "space_group": "Pa-3", "share_of_atoms": 0.164, "formation_energy_eV_per_atom": -0.344, "structure_is_from": "the Materials Project"}, {"formula": "Hf3Pd4Sb4", "space_group": "I-42m", "share_of_atoms": 0.1, "formation_energy_eV_per_atom": -0.753, "structure_is_from": "OQMD"}], "energy_above_that_mixture_meV_per_atom": 5}, "notes_on_the_results": {"notes": ["The relaxed crystal is itself among the listed phases, one from the Materials Project, and the Materials Project or the COD lists a sample in its space group.", "No lower state came from starting with parallel or opposed spins."]}, "run_times": {"relaxation_and_ground_state": ["The learned potential PET-MAD, first guess at the structure, which DFT may not use (44 atoms): 11 s on 4 vCPUs (AMD EPYC).", "r²SCAN single point, 13 runs: from 27 s (44 atoms, 32 k-points, spin-polarised, light settings) to 3.6 min (88 atoms, 16 k-points, spin-polarised, light settings) on 16 vCPUs, summing to 18 min.", "r²SCAN relaxation (44 atoms, 60 k-points, 6 steps): 1.8 min on 16 vCPUs (Intel Xeon).", "r²SCAN single point with band energies (44 atoms, 60 k-points, bands at 82 k-points): 76 s on 16 vCPUs (AMD EPYC).", "r²SCAN single point with density of states (44 atoms, 24 k-points, 192-point k-mesh for the density of states): 85 s on 16 vCPUs (Intel Xeon).", "r²SCAN+SOC single point with density of states (44 atoms, 24 k-points, 192-point k-mesh for the density of states): 8.0 min on 16 vCPUs (Intel Xeon).", "Together these used 8.2 vCPU-hours."]}}